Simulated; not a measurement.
{"formula": "MnNiAl2", "space_group": "P4/mmm", "property": "relaxed structure and formation energy", "method": {"name": "r²SCAN", "program": "dft", "known_error": "On magnetic metals in our tests, it missed measured formation enthalpies by 0.08 eV per atom and volumes by 2% on average. Its competing phases and elements may have used any of our builds. Put on one zero, their energies agreed within 0.13 meV per atom in nine of ten, but about one magnetic run in fifty ended in another state."}, "notes": ["A learned potential took the relaxation's first steps, and DFT finished it. No distortion of lower symmetry was looked for, except any that an order of spins or orbitals brings, so the crystal may be unstable against one.", "The hull is built from a list of measured and predicted phases of these elements, in the same method. Most of those were relaxed by a learned potential and then loosely by DFT, which in a few left the potential's cell as it was.", "In our tests the cohesive energies of 22 transition metals missed by 0.4 eV per atom on average, and a compound carries its elements' errors in proportion.", "The states at the Fermi level are averaged over about 0.1 eV.", "The formation energy is relative to antiferromagnetic δ-Mn (lower in r²SCAN than its usual form), ferromagnetic fcc Ni and fcc Al.", "The relaxed crystal is itself among the listed phases, one from the Materials Project.", "r²SCAN can give a metal moments that are too large, or that the real one lacks, and can choose the wrong order."], "structure": {"cell": {"a": 2.796, "c": 6.497}, "sites": [["Mn", "1a", 0, 0, 0], ["Ni", "1b", 0, 0, 0.5], ["Al", "2h", 0.5, 0.5, 0.2702]], "relaxed_in": "r²SCAN", "before_relaxation": {"source": "a calculated one from the Materials Project", "space_group": "P4/mmm", "cell": {"a": 2.807, "c": 6.445}, "sites": [["Mn", "1a", 0, 0, 0], ["Ni", "1b", 0, 0, 0.5], ["Al", "2h", 0.5, 0.5, 0.2708]]}}, "values": {"formation_energy_eV_per_atom": -0.491, "energy_above_hull_meV_per_atom": 9, "cohesive_energy_eV_per_atom": 4.26, "band_gap_eV": 0.0, "states_at_fermi_level_per_eV_per_atom": 0.46, "unenhanced_sommerfeld_coefficient_mJ_per_K2_per_mol_of_atoms": 1.08, "density_g_per_cm3": 5.48, "volume_Å3_per_atom": 12.69, "magnetic_order": "ferromagnetic", "kind_of_order_is_decided_in_this_method": true, "net_moment_μB_per_formula_unit": 2.84, "dimensions_of_bonding": 3, "is_polar": false, "nearest_neighbours_Å": {"Ni–Al": 2.48, "Mn–Al": 2.64}, "neighbours": {"Mn": "8 Al at 2.64 Å and 4 Mn at 2.80 Å [cuboctahedron]", "Ni": "8 Al at 2.48 Å and 4 Ni at 2.80 Å [distorted cuboctahedron]", "Al": "4 Ni at 2.48 Å, 4 Mn at 2.64 Å and 4 Al at 2.80 Å"}, "shortest_distances_of_other_pairs_Å": {"Mn–Ni": 3.25}, "lowest_mixture_of_other_formulas": [{"formula": "MnAl", "space_group": "P4/mmm", "share_of_atoms": 0.5, "formation_energy_eV_per_atom": -0.324, "structure_is_from": "the Materials Project"}, {"formula": "NiAl", "space_group": "Pm-3m", "share_of_atoms": 0.5, "formation_energy_eV_per_atom": -0.676, "structure_is_from": "the Materials Project"}], "energy_above_that_mixture_meV_per_atom": 9}, "measured": ["Measured on Ni0.5Mn0.5Al (alloy, Pm-3m): saturation moment per atom 0.385 μB (4 K, vibrating sample magnetometry)."], "notes_on_the_results": {"notes": ["Learned potentials relaxed some other structures of this formula and put them higher, and DFT didn't calculate them. The nearest is in space group Fm-3m, and is estimated to lie about 95 meV per atom higher."]}, "run_times": {"relaxation_and_ground_state": ["The learned potential PET-OMat, first guess at the structure, which DFT may not use (4 atoms): 10 s on 4 vCPUs (AMD EPYC).", "r²SCAN single point, 9 runs (spin-polarised): from 3 s (4 atoms, 192 k-points) to 34 s (16 atoms, 216 k-points, light settings) on 4 vCPUs, summing to 2.1 min.", "r²SCAN relaxation, 5 runs (spin-polarised): from 15 s (8 atoms, 507 k-points, 6 steps) to 68 s (4 atoms, 4,046 k-points, 5 steps) on 4 vCPUs (Intel Xeon), summing to 2.9 min.", "r²SCAN relaxation (16 atoms, 200 k-points, spin-polarised, 5 steps): 12 s on 16 vCPUs (AMD EPYC).", "r²SCAN single point, 2 runs (8 atoms, 400 k-points, spin-polarised, light settings): 10 to 26 s each on 4 vCPUs.", "r²SCAN single point with band energies (4 atoms, 4,332 k-points, bands at 374 k-points, spin-polarised): 29 s on 4 vCPUs (Intel Xeon Platinum 8488C).", "Together these used 28 vCPU-minutes."]}}